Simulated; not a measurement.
{"formula": "TbIr2Ge2", "space_group": "P4/nmm", "property": "relaxed structure and formation energy", "method": {"name": "r²SCAN", "program": "our DFT code", "known_error": "On compounds of trivalent lanthanides with 4f in the core in our tests, it missed measured volumes by 1.5% and five formation enthalpies by 0.1 eV per atom on average. Its competing phases and elements may have used one too. Put on one zero, their energies agreed within 0.13 meV per atom in nine of ten, but about one magnetic run in fifty ended in another state."}, "notes": ["A learned potential took the relaxation's first steps, and DFT finished it. No distortion of lower symmetry was looked for, except any that an order of spins or orbitals brings, so the crystal may be unstable against one.", "The values with spin–orbit coupling rest on a further run, with no atom moved. All the others leave it out. The coupling's change in the states at the Fermi level is from a coarse mesh of k-points, which in our tests left it up to 0.06 per eV per atom off.", "The hull is built from a list of measured and predicted phases of these elements, in the same method. Most of those were relaxed by a learned potential and then loosely by DFT, which in a few left the potential's cell as it was.", "The states at the Fermi level are averaged over about 0.1 eV.", "A label such as Ir1 counts that element's sites, in the structure's order.", "The formation energy is relative to hcp Tb (taken without spin, though weak 5d moments would lower it by about 20 meV per atom), fcc Ir and diamond Ge.", "Tb is calculated as trivalent, with its 4f electrons held in the core, so their moment and levels are left out. Its PAW file is pslibrary's, regenerated with an added f projector that was set by agreement with VASP.", "Holding 4f in the core leaves false steps in formation energy from one lanthanide to the next. The energy above the hull mostly cancels these steps. A frozen 4f shell overstates the lanthanides' contraction. In our r²SCAN tests against measured cells, insulators' volumes were typically 2% too large with Pr or Nd and 1 to 2% too small with Dy to Tm, against 0.5% too large with Y, La or Lu.", "Its values with spin–orbit coupling are our DFT code's without it, plus the changes that VASP finds in r²SCAN, since our DFT code can't add it with our PAW files that hold 4f electrons in the core."], "values": {"formation_energy_eV_per_atom": -0.849, "energy_above_hull_meV_per_atom": 3, "band_gap_eV": 0.0, "states_at_fermi_level_per_eV_per_atom": 0.45, "unenhanced_sommerfeld_coefficient_mJ_per_K2_per_mol_of_atoms": 1.05, "density_g_per_cm3": 12.9, "volume_Å3_per_atom": 17.73, "magnetic_order_without_4f_moments": "none", "formation_energy_with_spin_orbit_eV_per_atom": -0.845, "band_gap_with_spin_orbit_eV": 0.0, "states_at_fermi_level_with_spin_orbit_per_eV_per_atom": 0.46, "dimensions_of_bonding": 3, "is_polar": false, "nearest_neighbours_Å": {"Ir–Ge": 2.4, "Tb–Ir": 3.2}, "neighbours": {"Tb": "8 Ir (4 at 3.20 and 4 at 3.30 Å) and 8 Ge (4 at 3.21 and 4 at 3.25 Å) [1 more Ge at 3.87 Å]", "Ir1": "4 Ge at 2.48 Å, 4 Ir at 2.97 Å and 4 Tb at 3.30 Å", "Ir2": "5 Ge (1 at 2.40 and 4 at 2.47 Å) and 4 Tb at 3.20 Å", "Ge1": "4 Ir at 2.47 Å, 4 Ge at 2.97 Å and 4 Tb at 3.25 Å", "Ge2": "5 Ir (1 at 2.40 and 4 at 2.48 Å) and 4 Tb at 3.21 Å"}, "lowest_mixture_of_other_formulas": [{"formula": "Tb4Ir7Ge6", "space_group": "Im-3m", "share_of_atoms": 0.729, "formation_energy_eV_per_atom": -0.951, "structure_is_from": "the Materials Project"}, {"formula": "Tb2Ir3Ge5", "space_group": "Ibam", "share_of_atoms": 0.143, "formation_energy_eV_per_atom": -0.796, "structure_is_from": "the Materials Project"}, {"formula": "Ir4Ge5", "space_group": "P-4c2", "share_of_atoms": 0.129, "formation_energy_eV_per_atom": -0.355, "structure_is_from": "the Materials Project"}], "energy_above_that_mixture_meV_per_atom": 3}, "structure": {"origin_choice": 2, "cell": {"a": 4.199, "c": 10.056}, "sites": [["Tb", "2c", 0.25, 0.25, 0.2531], ["Ir", "2a", 0.75, 0.25, 0], ["Ir", "2c", 0.25, 0.25, 0.6292], ["Ge", "2b", 0.75, 0.25, 0.5], ["Ge", "2c", 0.25, 0.25, 0.8679]], "relaxed_in": "r²SCAN", "before_relaxation": {"source": "a calculated one from the Materials Project", "space_group": "P4/nmm", "origin_choice": 2, "cell": {"a": 4.209, "c": 10.035}, "sites": [["Tb", "2c", 0.25, 0.25, 0.2544], ["Ir", "2a", 0.75, 0.25, 0], ["Ir", "2c", 0.25, 0.25, 0.629], ["Ge", "2b", 0.75, 0.25, 0.5], ["Ge", "2c", 0.25, 0.25, 0.8678]]}}, "notes_on_the_results": {"notes": ["Another structure of this formula, one built by analogy with a form of TbRh₂Ge₂, in space group I4/mmm, lies 4 meV per atom above the crystal, which counts as a tie, and has nearly the same volume.", "The relaxed crystal is itself among the listed phases, one from the Materials Project, and the Materials Project or the COD lists a sample in its space group.", "No lower state came from starting with parallel spins."]}, "run_times": {"relaxation_and_ground_state": ["The learned potential PET-OMat, first guess at the structure, which DFT may not use (10 atoms): 9 s on 4 vCPUs (AMD EPYC).", "Our DFT code, r²SCAN single point, 5 runs (10 atoms): from 9 s (196 k-points, light settings) to 18 s (64 k-points, spin-polarised) on 4 vCPUs (AMD EPYC), summing to 67 s.", "Our DFT code, r²SCAN relaxation, 2 runs (10 atoms, 5 steps): 9 s (256 k-points) and 12 s (486 k-points) on 16 vCPUs (AMD EPYC).", "Our DFT code, r²SCAN single point with band energies (10 atoms, 256 k-points, bands at 126 k-points): 10 s on 16 vCPUs (AMD EPYC)."]}}